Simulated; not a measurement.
{"formula": "CdZn3Se4", "space_group": "P-43m", "property": "point defect", "of": {"defect": "Li on Cd's site"}, "method": {"name": "r²SCAN supercell at one k-point, searched from several starting structures in PBEsol, corrected for its size, and set against HSE06's band edges", "program": "VASP 6.6.1, with our DFT code for the band edges and the permittivity, and pydefect 0.10.1 for the correction", "known_error": "Twenty-four acceptors' levels were 0.26 eV from measured ones on average, and mostly too deep, and localised holes were up to 0.8 eV too deep; formation energies were 0.5 eV off for Schottky and Frenkel pairs, nearly all in halides, and a like calculation of neutral oxygen vacancies was 0.8 eV off."}, "notes": ["Charges from +1 to −1 were calculated, in a supercell of 48 atoms whose images lie 10.0 Å apart. There, at one mean-value k-point, away from Γ, VASP relaxed ten defect structures with PBEsol, and then, with r²SCAN, the best at each charge that the defect held. A relaxation stops, often at its first step in the second functional, once it is predicted to gain under 4 meV more in the first or 8 meV in the second, and that gain is counted. One that runs out of steps may have up to 50 meV left. The size correction (after Kumagai and Oba) uses a static permittivity of 9.7.", "Only the nearest neighbours are listed, so longer bonds may be left out.", "The remaining notes are on the crystal's structure and ground state.", "The gap in r²SCAN is typically 20 to 30% too narrow, by our tests."], "caution": "Some of these results are doubtful; see the notes after them.", "values": {"host_band_gap_eV": 2.1, "stable_charges": [0, -1], "further_charges_may_be_stable": true, "transition_levels": [{"charges": "0/-1", "above_valence_band_eV": 0.16, "below_conduction_band_eV": 1.94, "kind": "hole localised at the defect"}], "formation_energy_with_fermi_level_at_valence_band_top_eV": {"+1": 1.05, "0": 0.94, "-1": 1.1}, "formation_energy_with_fermi_level_in_mid_gap_eV": 0.05, "growth_for_these_energies": {"favours_the_defect": "most", "chemical_potentials_from_elements_at_0_K_eV": {"Li": -2.14, "Cd": -1.53}, "in_equilibrium_with": ["the phases into which the crystal would decompose, in its place", "elemental Se", "solid CdSe from the Materials Project", "solid Li₂Se from the Materials Project"]}, "unpaired_electrons": {"0": 1, "-1": 0}, "capture_of_a_carrier": {"charge_before": 0, "captures": "electron", "zero_phonon_line_eV": 1.94, "relaxation_energy_eV": 0.46, "mean_phonon_energy_meV": 24, "huang_rhys_factor": 19.1, "classical_barrier_to_nonradiative_capture_eV": 1.2, "emission_peak_if_radiative_eV": 1.48, "emission_width_at_300_K_eV": 0.37}}, "structure": {"cell": {"a": 5.783}, "sites": [["Cd", "1a", 0, 0, 0], ["Zn", "3c", 0, 0.5, 0.5], ["Se", "4e", 0.2615, 0.2615, 0.2615]], "relaxed_in": "r²SCAN", "starting_structure": "a calculated one from the Materials Project"}, "ground_state": {"method": "r²SCAN", "program": "our DFT code", "energy_above_hull_meV_per_atom": 14, "magnetic_order": "none"}, "notes_on_the_results": {"notes": ["Aligned by the mean electrostatic potential, HSE06's valence-band top lies 0.32 eV below r²SCAN's, and its conduction-band bottom 0.21 eV above r²SCAN's, whose gap is 1.57 eV with the supercell's settings. Unless it is said below, a deep level stays put while those edges move, so its depth changes by that edge's shift.", "At the level (0/−1) the hole is localised on a single Se (one with 1 Li and 3 Zn neighbours). Its energy is taken from the orbital that it empties, in the distorted cell with that orbital filled, since r²SCAN would spread it out, and moves with the valence-band top from r²SCAN to HSE06. It isn't known whether the defect can turn positive, since no starting structure put a second hole into the first one's distortion.", "At a charge of −1, it has 4 Se at 2.50 Å, where Cd had 4 Se at 2.62 Å. At a charge of 0 the defect has the localised hole. 54% of its orbital is on one Se, with 13% in all on two more Se nearby. The first Se's 3 bonds to Zn, of 2.44 Å, lengthen by 0.07 Å, and its bond to Li, of 2.50 Å, lengthens by 0.42 Å. The Se moves 0.28 Å relative to those neighbours.", "At a charge of +1 it or the atoms near it can rearrange, but the best such structure that was found misses being stable by 0.12 eV where it comes nearest: it has 4 Se at 2.38 to 2.52 Å, where Cd had 4 Se at 2.62 Å, and lies 0.4 Å off the site, and 2 Se atoms have moved 1.0 Å off their sites, and two Se have formed a bond of 2.43 Å.", "These energies put the crystal 14 meV per atom above its competing phases of other formulas, which is within the functional's error, so it is taken as level with them, which narrows the chemical potentials' range or fixes them.", "At a charge of 0 the defect can capture an electron from the conduction-band bottom, which frees 1.94 eV. The atoms then move, by 3.2 amu^½ Å in mass-weighted distance, and give 0.46 eV to phonons, so the emission peaks at 1.48 eV. Of that relaxation, 0.10 eV is the correction for the cell's size, mostly for the ions' polarisation beyond it. The motion and its forces are only those within the cell. By the forces that set off that motion, the phonons' mean energy is 24 meV, and so the Huang–Rhys factor is 19. That makes the band 0.25 eV wide at half its height in the cold, and 0.37 eV at 300 K. The two states' parabolas cross 1.2 eV up, which is the classical barrier to capture without light. Any error in HSE06's gap passes into these energies. Stiff modes rule the phonons' mean energy, so the Huang–Rhys factor is a lower bound. In our tests in GaN, this method's emission peaks were 0.15 to 0.9 eV too low.", "With the Fermi level less than 1.00 eV below the conduction-band bottom its energy is below zero, so it would form until it had pushed the Fermi level back.", "The remaining notes are on the crystal's structure and ground state.", "Learned potentials relaxed some other structures of this formula and put them higher, and DFT didn't calculate them, so one may still be lower."]}, "run_times": {"this_property": ["Our DFT code, r²SCAN single point (8 atoms, 54 k-points): 6 s on 4 vCPUs (Intel Xeon).", "Our DFT code, HSE06 single point (8 atoms, 54 k-points): 16 s on 16 vCPUs (Intel Xeon).", "Our DFT code, r²SCAN single point with band energies (8 atoms, 5×5×5 k-mesh, bands at 4 k-points): 6 s on 4 vCPUs (Intel Xeon).", "Our DFT code, r²SCAN DFPT Γ-point phonons, permittivity and Born charges with their ground state (8 atoms, 5×5×5 k-mesh, 7×7×7 k-mesh for the density and further k-points of its own for the field's response): 54 s on 16 vCPUs (Intel Xeon).", "pydefect, finite-size charge corrections, 15 runs: 2 to 3 s each on 4 vCPUs, summing to 36 s.", "Its runs, timed or not, include those on the perfect crystal, and any on an element, but not those behind its hull of competing phases."]}}